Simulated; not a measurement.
{"formula": "Ca2Pd6B", "space_group": "P4/mmm", "property": "relaxed structure and formation energy", "method": {"name": "r²SCAN", "program": "dft", "known_error": "On alloys and other crystals with few anions or none in our tests, it missed measured formation enthalpies by 0.05 eV per atom and volumes by 1.5% on average. Its competing phases and elements may have used any of our builds. Put on one zero, their energies agreed within 0.13 meV per atom in nine of ten, but about one magnetic run in fifty ended in another state."}, "notes": ["A learned potential took the relaxation's first steps, and DFT finished it. No distortion of lower symmetry was looked for, except any that an order of spins or orbitals brings, so the crystal may be unstable against one.", "The hull is built from a list of measured and predicted phases of these elements, in the same method. Most of those were relaxed by a learned potential and then loosely by DFT, which in a few left the potential's cell as it was.", "In our tests the cohesive energies of 22 transition metals missed by 0.4 eV per atom on average, and a compound carries its elements' errors in proportion.", "The states at the Fermi level are averaged over about 0.1 eV.", "A label such as Pd1 counts that element's sites, in the structure's order.", "The formation energy is relative to fcc Ca, fcc Pd (ferromagnetic in r²SCAN, unlike the real metal; the moments lower that metal by about 10 meV per Pd atom) and α-rhombohedral B."], "structure": {"cell": {"a": 4.256, "c": 7.994}, "sites": [["Ca", "2g", 0, 0, 0.2598], ["Pd", "2e", 0, 0.5, 0.5], ["Pd", "2f", 0, 0.5, 0], ["Pd", "2h", 0.5, 0.5, 0.2604], ["B", "1c", 0.5, 0.5, 0]], "relaxed_in": "r²SCAN", "before_relaxation": {"source": "a calculated one, made by putting other elements into a structure from the Materials Project or the Crystallography Open Database and relaxing it with the learned potential PET-OMat", "space_group": "P4/mmm", "cell": {"a": 4.31, "c": 8.011}, "sites": [["Ca", "2g", 0, 0, 0.2605], ["Pd", "2e", 0, 0.5, 0.5], ["Pd", "2f", 0, 0.5, 0], ["Pd", "2h", 0.5, 0.5, 0.2606], ["B", "1c", 0.5, 0.5, 0]]}}, "values": {"formation_energy_eV_per_atom": -0.635, "energy_above_hull_meV_per_atom": 64, "cohesive_energy_eV_per_atom": 4.52, "band_gap_eV": 0.0, "states_at_fermi_level_per_eV_per_atom": 0.2, "unenhanced_sommerfeld_coefficient_mJ_per_K2_per_mol_of_atoms": 0.48, "density_g_per_cm3": 8.36, "volume_Å3_per_atom": 16.09, "magnetic_order": "none", "dimensions_of_bonding": 3, "is_polar": false, "nearest_neighbours_Å": {"Pd–B": 2.08, "Pd–Pd": 2.86, "Ca–Pd": 2.87}, "neighbours": {"Ca": "12 Pd (4 at 2.87, 4 at 2.97 and 4 at 3.01 Å) [cuboctahedron]", "Pd1": "8 Pd (4 at 2.86 and 4 at 3.01 Å) and 4 Ca at 2.87 Å [cuboctahedron]", "Pd2": "2 B at 2.13 Å (180° apart), 4 Ca at 2.97 Å and 8 Pd (4 at 2.98 and 4 at 3.01 Å)", "Pd3": "1 B at 2.08 Å, 8 Pd (4 at 2.86 and 4 at 2.98 Å) and 4 Ca at 3.01 Å", "B": "6 Pd (2 at 2.08 and 4 at 2.13 Å) [BPd₆ octahedron]"}, "shortest_distances_of_other_pairs_Å": {"Ca–Ca": 3.84}, "lowest_mixture_of_other_formulas": [{"formula": "CaPd4B", "space_group": "Pnma", "share_of_atoms": 0.667, "formation_energy_eV_per_atom": -0.562, "structure_is_by_analogy": true}, {"formula": "CaPd2", "space_group": "Fd-3m", "share_of_atoms": 0.333, "formation_energy_eV_per_atom": -0.716, "structure_is_from": "the Materials Project"}], "energy_above_that_mixture_meV_per_atom": -21}, "notes_on_the_results": {"notes": ["The crystal lies 64 meV per atom above another structure of this formula, one from Alexandria in space group Fm-3m. That structure has a formation energy of −0.699 eV per atom and 15.9 Å³ per atom, and is listed with 9 atoms in its primitive cell. On its own mesh of k-points, that structure's gap is zero in r²SCAN.", "No lower state came from starting with parallel spins."]}, "run_times": {"relaxation_and_ground_state": ["The learned potential PET-MAD, first guess at the structure, which DFT may not use (9 atoms): 14 s on 4 vCPUs (Intel Xeon).", "r²SCAN single point, 5 runs (9 atoms): from 9 s (216 k-points, light settings) to 17 s (576 k-points) on 4 vCPUs (Intel Xeon), summing to 62 s.", "r²SCAN relaxation (9 atoms, 294 k-points, 6 steps): 14 s on 4 vCPUs (Intel Xeon).", "r²SCAN single point with band energies (9 atoms, 294 k-points, bands at 160 k-points): 8 s on 16 vCPUs (Intel Xeon).", "Together these used 8.1 vCPU-minutes."]}}